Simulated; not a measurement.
{"formula": "Ba2In3Sn4", "space_group": "Cmce", "property": "Bader charges", "method": {"name": "r²SCAN, with Bader's analysis of the density", "program": "our DFT code", "known_error": "In our tests on over 100 crystals, our DFT code's and VASP's mean charges of an element differed by 0.01 e in the median, and by about 0.3 e at most, in perchlorates, where our DFT code's match a calculation with all the electrons."}, "notes": ["Sites are numbered by element in the order of the structure's list, and are given only where an element's atoms differ by 0.05 e or more.", "A Bader charge is not an oxidation state: in a salt it's usually smaller, and in an alloy it also counts how the atoms share the space.", "Our own script averages the atoms' charges, and gives any maximum of the density on a bond between two like atoms of a non-metal or metalloid to those atoms.", "Electrons between the atoms, as in an electride, count as an atom's unless the density has a maximum there.", "The values leave out spin–orbit coupling.", "The remaining notes are on the crystal's structure and ground state.", "r²SCAN puts grey tin, the reference for Sn, about 0.1 eV per atom too far below white tin, the metal (against the real difference in Mehl et al., arXiv:2010.07168). So a metal's formation energy can be about 0.1 eV too high for each Sn atom, as our fit to measured intermetallics also finds, with a wide scatter. That changes its energy above the hull only where elemental Sn is a competing phase."], "structure": {"cell": {"a": 6.885, "b": 17.483, "c": 9.163}, "sites": [["Ba", "8f", 0, 0.1132, 0.4169], ["In", "4a", 0, 0, 0], ["In", "8e", 0.25, 0.2795, 0.25], ["Sn", "8e", 0.25, 0.4458, 0.25], ["Sn", "8f", 0, 0.1849, 0.0429]], "relaxed_in": "r²SCAN", "starting_structure": "a calculated one from the Alexandria database"}, "values": {"mean_charges_e": {"Ba": 1.21, "In": -0.03, "Sn": -0.58}, "charges_of_unlike_sites_e": {"In1": 0.06, "In2": -0.08}, "mean_basin_volumes_Å3": {"Ba": 28.8, "In": 27.0, "Sn": 34.2}}, "ground_state": {"method": "r²SCAN", "program": "our DFT code", "energy_above_hull_meV_per_atom": 42, "magnetic_order": "none"}, "run_times": {"this_property": ["Our DFT code, r²SCAN single point with Bader charges (18 atoms, 160 k-points): 12 s on 16 vCPUs (AMD EPYC)."]}}